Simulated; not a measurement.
{"formula": "SrGaAl", "space_group": "P-6m2", "property": "Bader charges", "method": {"name": "r²SCAN, with Bader's analysis of the density", "program": "our DFT code", "known_error": "In our tests on over 100 crystals, our DFT code's and VASP's mean charges of an element differed by 0.01 e in the median, and by about 0.3 e at most, in perchlorates, where our DFT code's match a calculation with all the electrons."}, "notes": ["A Bader charge is not an oxidation state: in a salt it's usually smaller, and in an alloy it also counts how the atoms share the space.", "Our own script averages the atoms' charges, and gives any maximum of the density on a bond between two like atoms of a non-metal or metalloid to those atoms.", "Electrons between the atoms, as in an electride, count as an atom's unless the density has a maximum there."], "structure": {"cell": {"a": 4.379, "c": 4.838}, "sites": [["Sr", "1a", 0, 0, 0], ["Ga", "1d", "1/3", "2/3", 0.5], ["Al", "1f", "2/3", "1/3", 0.5]], "relaxed_in": "r²SCAN", "starting_structure": "a calculated one from the Materials Project"}, "values": {"mean_charges_e": {"Sr": 1.37, "Ga": -1.98, "Al": 0.61}, "mean_basin_volumes_Å3": {"Sr": 21.3, "Ga": 38.2, "Al": 20.8}}, "ground_state": {"method": "r²SCAN", "program": "our DFT code", "energy_above_hull_meV_per_atom": 0, "magnetic_order": "none"}, "run_times": {"this_property": ["Our DFT code, r²SCAN single point with Bader charges (3 atoms, 3,150 k-points): 14 s on 4 vCPUs (AMD EPYC)."]}}